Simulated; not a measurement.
{"formula": "BiIrS", "space_group": "P2_1/c", "property": "orbital make-up of the electronic states", "method": {"name": "r²SCAN, with Löwdin's projections of the states", "program": "our DFT code", "known_error": "In our tests on 61 crystals, our DFT code and VASP agreed within 0.05 eV on a centre and 1 point on a share nine times in ten, but another choice of orbitals often changes a share by 10 to 60% of itself, and typically moves a centre by 0.1 eV, or by 0.3 for an early metal's d and 0.7 for a metal's p."}, "notes": ["Our DFT code projects the states on free atoms' orbitals, made orthogonal by Löwdin's method, and our own script averages over energy, so counts and shares are approximate.", "A shell's centre is the mean energy of the middle 80% of its filled states, over all its element's atoms, and its marks are the means around their 10% and 90% points. Its count includes its share of the bonds, so a formally empty shell has one too.", "Energies are from the valence-band top, and states are counted down to −12 eV, or −17 for Bi 6s, Bi 6p and S 3p. A shell may have gaps between its marks, so its centre is a mean and needn't be a level. Weight in a distant band can pull a mark far out, and the centre too.", "The shares of the highest filled and the lowest empty state are means over any states that are degenerate with them. Those within 0.3 eV can differ, since a flatter band nearby can outweigh that state.", "The rest of the states lies in shells that aren't named, such as most elements' outer s, or in no orbital, as between the atoms. Most metals' empty p shells aren't projected on, so their neighbours' counts and shares take in part of that weight.", "These states are calculated without spin–orbit coupling, which would split Bi 6p and Ir 5d.", "The remaining notes are on the crystal's structure and ground state.", "Without spin–orbit coupling, the gap in r²SCAN of a compound of Pb, Bi or Po can be far wider than the real one, as it is in PbTe and Bi₂Te₃."], "structure": {"cell": {"a": 6.408, "b": 6.178, "c": 6.413, "beta": 104.47}, "sites": [["Bi", "4e", 0.1495, 0.1287, 0.3547], ["Ir", "4e", 0.2779, 0.5219, 0.2612], ["S", "4e", 0.3626, 0.6242, 0.6418]], "relaxed_in": "r²SCAN", "starting_structure": "a calculated one from the Alexandria database"}, "values": {"filled_shells": {"Bi 6s": {"electrons_per_atom": 1.8, "centre_eV": -11.27, "lower_mark_eV": -13.1, "upper_mark_eV": -7.1}, "Bi 6p": {"electrons_per_atom": 3.0, "centre_eV": -3.59, "lower_mark_eV": -8.1, "upper_mark_eV": -1.0}, "Ir 5d": {"electrons_per_atom": 7.9, "centre_eV": -2.94, "lower_mark_eV": -5.7, "upper_mark_eV": -1.3}, "S 3p": {"electrons_per_atom": 4.4, "centre_eV": -4.77, "lower_mark_eV": -6.8, "upper_mark_eV": -1.3}}, "shares_within_0.3_eV_of_the_valence_band_top_percent": {"Bi 6p": 39, "S 3p": 34, "Ir 5d": 19, "Bi 6s": 1, "the rest": 7}, "shares_within_0.3_eV_of_the_conduction_band_bottom_percent": {"Ir 5d": 62, "Bi 6s": 9, "S 3p": 9, "Bi 6p": 8, "the rest": 12}, "shares_of_the_highest_filled_state_percent": {"Bi 6p": 42, "S 3p": 38, "Ir 5d": 14, "the rest": 6}, "shares_of_the_lowest_empty_state_percent": {"Ir 5d": 69, "Bi 6s": 9, "Bi 6p": 5, "S 3p": 3, "the rest": 13}}, "ground_state": {"method": "r²SCAN", "program": "our DFT code", "energy_above_hull_meV_per_atom": 31, "magnetic_order": "none"}, "notes_on_the_results": {"notes": ["The remaining notes are on the crystal's structure and ground state.", "The crystal lies 31 meV per atom above another structure of this formula, one from the Materials Project in space group P2_13."]}, "run_times": {"this_property": ["Our DFT code, r²SCAN single point with density of states (12 atoms, 5×5×5 k-mesh, 9×9×9 k-mesh for the density of states): 30 s on 16 vCPUs (Intel Xeon)."]}}